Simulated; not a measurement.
{"formula": "InPS4", "space_group": "P-1", "property": "spin–orbit splittings at the band edges", "method": {"name": "r²SCAN with spin–orbit coupling", "program": "dft", "known_error": "In our tests on 11 semiconductors with no atom heavier than tellurium, r²SCAN's split-off energies were typically 5% under the measured ones (in Carrier and Wei, arXiv:cond-mat/0403409), while its gaps are usually too narrow, and its spin splittings have had only one test against measurement (Sakano et al., arXiv:1205.3005)."}, "notes": ["The bands, and so the gap, were made self-consistent with spin–orbit coupling, with no atom moved.", "The crystal has an inversion, which with time reversal keeps every level twofold, so no band's spins are split.", "Coordinates of k are in the reciprocal axes of the conventional cell.", "The remaining notes are on the crystal's structure and ground state.", "The gap in r²SCAN+rVV10 is typically 20 to 30% too narrow, by our tests."], "caution": "The crystal's structure or ground state is in some doubt; see the notes after the results.", "structure": {"cell": {"a": 6.25, "b": 6.579, "c": 6.873, "alpha": 89.97, "beta": 99.62, "gamma": 91}, "sites": [["In", "2i", 0.2243, 0.37, 0.3624], ["P", "2i", 0.2928, 0.7152, 0.7187], ["S", "2i", 0.0856, 0.7483, 0.9129], ["S", "2i", 0.1003, 0.7445, 0.4395], ["S", "2i", 0.4278, 0.4251, 0.7338], ["S", "2i", 0.4522, 0.0875, 0.2426]], "relaxed_in": "r²SCAN+rVV10", "starting_structure": "a calculated one from the Alexandria database"}, "values": {"r²SCAN_gap_without_the_coupling_eV": 2.2, "r²SCAN_gap_with_the_coupling_eV": 2.2, "valence_top_at": "near k = (0.29, 0, 0.17)", "conduction_bottom_at": "near k = (0.4, 0.33, −0.12)", "valence_spin_splitting_meV": 0, "valence_spin_splitting_coefficient_α_eV_Å": 0, "conduction_spin_splitting_meV": 0, "conduction_spin_splitting_coefficient_α_eV_Å": 0}, "measured": ["Measured on InPS4 (I-4): band gap 3.44 eV."], "ground_state": {"method": "r²SCAN+rVV10", "program": "dft", "energy_above_hull_meV_per_atom": 32, "magnetic_order": "none"}, "notes_on_the_results": {"notes": ["Without the coupling, neither edge is a threefold level that lies clear of the other bands, so no split-off energy is given.", "The remaining notes are on the crystal's structure and ground state.", "Another structure of this formula, a measured one (COD 2106498) in space group I-4, lies 31 meV per atom below the crystal."]}, "run_times": {"this_property": ["r²SCAN single point (12 atoms, 36 k-points): 7 s on 4 vCPUs (AMD EPYC).", "r²SCAN single point (12 atoms, 144 k-points): 8 s on 16 vCPUs (AMD EPYC).", "r²SCAN single point with band energies, 3 runs (12 atoms, 36 k-points): from 6 s (bands at 62 k-points) to 9 s (bands at 148 k-points) on 16 vCPUs, summing to 23 s.", "r²SCAN+SOC single point with band energies (12 atoms, 36 k-points, with a search for the band edges over many further k-points): 11 s on 16 vCPUs (AMD EPYC).", "Together these used 12 vCPU-minutes."]}}